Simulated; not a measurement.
{"material": "YAg2", "space_group": "I4/mmm (139)", "method": "Plane-wave PAW DFT in our DFT code, on a perfect, fully ordered crystal, which may really be disordered, or stable only at another pressure or temperature. The main method, r²SCAN, relaxed it at 0 K within its space group, and searched its primitive cell for a lower electronic or magnetic state. Its Fermi surface is in r²SCAN, PBEsol, LAK (the meta-GGA of Lebeda, Aschebrock and Kümmel), HSE06 and r²SCAN with spin–orbit coupling, all from that structure and any moments, with no further search. Spin–orbit coupling is left out unless it's named. The interpolated bands were cut into sheets at a row of energies, for a thermal mean at 295 K, and Chambers's formula was summed over the electrons' semiclassical orbits on them, without magnetic breakdown. Except in any section on phonons, the scattering isn't calculated. Every state is assumed to have either the same mean free path λ or the same relaxation time, whose size then cancels from the weak-field Hall coefficient.", "definitions": "The Hall tensor R is that of E = (R B) × J, and is negative for electrons. Its mean is a third of its trace. The Hall density is 1/|eR|, from that mean, and counts the carriers only for a single round pocket. ρλ is the resistivity times an equal path, and its mean is that of the mean conductivity. The Hall mobility is the size of the mean R over the mean resistivity, so in an anisotropic metal it mixes directions. It's left out where the anisotropy is extreme, or puts it above the mobility for every choice of axes. The ballistic conductance is per area of the named plane. x lies along a, y in the plane of a and b, and z at right angles to both.", "tests": "Our tests, as shares of a Hall tensor's largest component (or of 0.5e-10 m³/C, if that is more), for assumed scattering: in the main method, finer meshes and sheets moved about 4,000 metals' tensors at 0 K by a median 0.3%, about one in 100 by over 10%, and the worst by 56%. Our own sum over the triangles stands in for the orbits where the usual sheets failed, where ρλ differs over tenfold between directions, or where the tensors at 0 and 295 K lie very far apart. In PBEsol, VASP with BoltzTraP2 repeated 131 cells of up to 8 atoms within a median 2.5% for equal paths and 5% for equal times, though a tenth were over about 20% off, and the worst 73%. The finer settings moved the mean transverse magnetoresistance at 100 T nm by a median 0.3% of itself and up to 20%, where it's over 0.001%. HSE06's k-mesh is twice as coarse as the others', and neither it nor the phonons' meshes were tested.", "lab_check": "Our Hall coefficients missed their lab check, which was fixed beforehand for equal paths. In 15 nonmagnetic compounds at room temperature, two of them silicides and none an aluminide, the main method's differed from the measured ones by a median 59%, with one sign wrong, and 5 of 14 elements' signs were wrong too. For equal times the compounds' differed by 57%, with no sign wrong. With the phonons' own scattering they differed by 39%, with no sign wrong, in the 14 that gave a value. Most of the measurements are of films or were read off figures, and three doubtful ones were left out. Other studies of three of our worst misses, which we looked for only afterwards, differ from those used by up to tenfold and lie nearer to ours, so these figures may overstate our errors up to twofold.", "series": ["Crystals in I4/mmm with 2 Ag and 1 X in the primitive cell: Hall coefficients", "Crystals in I4/mmm with 1 Y and 2 X in the primitive cell: Hall coefficients"], "with_the_phonons'_scattering": {"method": "The linearised Boltzmann equation was solved at 295 K, at each functional's own 0 K lattice and without spin–orbit coupling, with harmonic phonons and their couplings from density-functional perturbation theory. It leaves out thermal expansion, anharmonicity, defects and all other scattering. The mean free path is ρλ over the resistivity, averaged over three axes.", "by_method": {"r²SCAN": {"Hall_coefficient_1e-10_m3_C": {"field along a": -2.89, "field along c": 1.67, "mean": -1.37}, "resistivity_uohm_cm": {"along a": 10.9, "along c": 11.2, "mean": 11.0}, "mean_free_path_nm": 15.0, "Hall_mobility_cm2_V_s": 12.0, "cell_lengths_A": [3.716, 3.716, 9.226]}, "PBEsol": {"Hall_coefficient_1e-10_m3_C": {"field along a": -2.79, "field along c": 1.7, "mean": -1.29}, "resistivity_uohm_cm": {"along a": 10.1, "along c": 11.4, "mean": 10.5}, "mean_free_path_nm": 15.1, "Hall_mobility_cm2_V_s": 12.0, "cell_lengths_A": [3.674, 3.674, 9.115]}, "RPBE": {"Hall_coefficient_1e-10_m3_C": {"field along a": -3.44, "field along c": 1.15, "mean": -1.91}, "resistivity_uohm_cm": {"along a": 11.3, "along c": 11.1, "mean": 11.2}, "mean_free_path_nm": 14.9, "Hall_mobility_cm2_V_s": 17.0, "cell_lengths_A": [3.798, 3.798, 9.385]}}, "the_resistivity's_lab_check": "This method missed its lab check. At room temperature the main method differed from the measured phonon-limited resistivities of 10 compounds by a factor of 1.6 on average (7 too low). Studies of one compound can differ by 70%. It differed from 16 less certain values, most of which include defects' resistance, by a factor of 1.9 on average (15 too low)."}, "Hall_coefficient_at_295_K_for_assumed_scattering_1e-10_m3_C": {"r²SCAN": {"equal_mean_free_paths": {"field along a": -3.04, "field along c": 3.31, "mean": -0.927}, "equal_relaxation_times": {"field along a": -3.6, "field along c": 1.16, "mean": -2.02}}, "PBEsol": {"equal_mean_free_paths": {"field along a": -3.44, "field along c": 3.06, "mean": -1.27}, "equal_relaxation_times": {"field along a": -3.62, "field along c": 1.04, "mean": -2.06}}, "LAK": {"equal_mean_free_paths": {"field along a": -2.44, "field along c": 3.26, "mean": -0.537}, "equal_relaxation_times": {"field along a": -3.27, "field along c": 1.26, "mean": -1.76}}, "HSE06": {"equal_mean_free_paths": {"field along a": -2.96, "field along c": 3.42, "mean": -0.834}, "equal_relaxation_times": {"field along a": -3.67, "field along c": 1.15, "mean": -2.06}}, "r²SCAN with spin–orbit coupling": {"equal_mean_free_paths": {"field along a": -3.03, "field along c": 3.32, "mean": -0.913}, "equal_relaxation_times": {"field along a": -3.54, "field along c": 1.16, "mean": -1.98}}}, "its_mean_for_equal_paths": {"sign": "All 5 methods with a value have it negative, though they share that assumption.", "range_across_methods_1e-10_m3_C": 0.733, "as_percent_of_their_mean_size": 82.0}, "from_that_mean": {"r²SCAN": {"sign": "as of electrons", "Hall_density_1e22_per_cm3": 6.73, "Hall_density_per_atom": 1.43, "Hall_mobility_for_each_nm_of_path_cm2_V_s": 0.56}, "PBEsol": {"sign": "as of electrons", "Hall_density_1e22_per_cm3": 4.91, "Hall_density_per_atom": 1.04, "Hall_mobility_for_each_nm_of_path_cm2_V_s": 0.789}, "LAK": {"sign": "as of electrons", "Hall_density_1e22_per_cm3": 11.6, "Hall_density_per_atom": 2.47, "Hall_mobility_for_each_nm_of_path_cm2_V_s": 0.321}, "HSE06": {"sign": "as of electrons", "Hall_density_1e22_per_cm3": 7.48, "Hall_density_per_atom": 1.59, "Hall_mobility_for_each_nm_of_path_cm2_V_s": 0.493}, "r²SCAN with spin–orbit coupling": {"sign": "as of electrons", "Hall_density_1e22_per_cm3": 6.84, "Hall_density_per_atom": 1.45, "Hall_mobility_for_each_nm_of_path_cm2_V_s": 0.55}}, "by_band_in_r²SCAN_for_equal_paths": {"about": "The bands near the Fermi level, upwards in energy, but for those with next to no part. Two that a screw axis sticks together on a face of the zone count as one.", "bands": [{"percent_of_the_conductivity": 100.0, "part_of_the_mean_Hall_coefficient_1e-10_m3_C": -0.929}]}, "magnetoresistance": {"about": "The rise of the resistivity in a field, in % and to no finer than 0.001, for equal paths. It depends only on the field times the path. A mean is over fields and currents along x, y and z. These values have no lab check.", "transverse_mean": {"r²SCAN": {"100 T nm": 0.6, "1000 T nm": 24.0}, "PBEsol": {"100 T nm": 0.63, "1000 T nm": 24.0}, "LAK": {"100 T nm": 0.57, "1000 T nm": 23.0}, "HSE06": {"100 T nm": 0.63, "1000 T nm": 23.0}, "r²SCAN with spin–orbit coupling": {"100 T nm": 0.6, "1000 T nm": 24.0}}, "longitudinal_mean": {"r²SCAN": {"100 T nm": 0.3, "1000 T nm": 14.0}, "PBEsol": {"100 T nm": 0.31, "1000 T nm": 14.0}, "LAK": {"100 T nm": 0.28, "1000 T nm": 13.0}, "HSE06": {"100 T nm": 0.28, "1000 T nm": 13.0}, "r²SCAN with spin–orbit coupling": {"100 T nm": 0.3, "1000 T nm": 14.0}}, "in_r²SCAN_at_100_T_nm": {"field along x": {"current along x": 0.31, "current along y": 0.59, "current along z": 0.84}, "field along y": {"current along x": 0.59, "current along y": 0.31, "current along z": 0.84}, "field along z": {"current along x": 0.38, "current along y": 0.38, "current along z": 0.28}}}, "Fermi_surface": {"r²SCAN": {"rho_lambda_1e-16_ohm_m2": {"along a": 16.1, "along c": 17.6, "mean": 16.6}, "mean_speed_1e5_m_s": 7.05, "ballistic_conductance_1e15_S_m2": {"(001)": 0.421, "(100)": 0.445, "(110)": 0.471, "(101)": 0.452, "(111)": 0.467}}, "PBEsol": {"rho_lambda_1e-16_ohm_m2": {"along a": 15.4, "along c": 17.7, "mean": 16.1}, "mean_speed_1e5_m_s": 6.66, "ballistic_conductance_1e15_S_m2": {"(001)": 0.426, "(100)": 0.462, "(110)": 0.488, "(101)": 0.468, "(111)": 0.483}}, "LAK": {"rho_lambda_1e-16_ohm_m2": {"along a": 16.5, "along c": 17.1, "mean": 16.7}, "mean_speed_1e5_m_s": 6.92, "ballistic_conductance_1e15_S_m2": {"(001)": 0.426, "(100)": 0.436, "(110)": 0.462, "(101)": 0.445, "(111)": 0.46}}, "HSE06": {"rho_lambda_1e-16_ohm_m2": {"along a": 16.5, "along c": 17.9, "mean": 16.9}, "mean_speed_1e5_m_s": 8.03, "ballistic_conductance_1e15_S_m2": {"(001)": 0.411, "(100)": 0.433, "(110)": 0.461, "(101)": 0.44, "(111)": 0.458}}, "r²SCAN with spin–orbit coupling": {"rho_lambda_1e-16_ohm_m2": {"along a": 16.1, "along c": 17.7, "mean": 16.6}, "mean_speed_1e5_m_s": 7.04, "ballistic_conductance_1e15_S_m2": {"(001)": 0.419, "(100)": 0.445, "(110)": 0.47, "(101)": 0.451, "(111)": 0.467}}}, "at_0_K": {"Hall_coefficient_1e-10_m3_C": {"r²SCAN": {"equal_mean_free_paths": {"field along a": -3.11, "field along c": 3.35, "mean": -0.957}, "equal_relaxation_times": {"field along a": -3.58, "field along c": 1.16, "mean": -2.0}}}, "largest_change_of_a_component_with_finer_meshes_and_sheets_in_r²SCAN": {"equal_mean_free_paths": {"1e-10_m3_C": 0.001, "percent_of_the_largest_component": 0.0}, "equal_relaxation_times": {"1e-10_m3_C": 0.002, "percent_of_the_largest_component": 0.1}}}, "copper_calculated_likewise": {"Hall_coefficient_at_295_K_1e-10_m3_C": {"with_the_phonons'_scattering": {"r²SCAN": -0.399, "PBEsol": -0.389, "RPBE": -0.477}, "equal_mean_free_paths": {"r²SCAN": -0.357, "PBEsol": -0.358, "LAK": -0.35, "HSE06": -0.375}, "equal_relaxation_times": {"r²SCAN": -0.452, "PBEsol": -0.453, "LAK": -0.444, "HSE06": -0.472}}, "transverse_magnetoresistance_at_100_T_nm_percent": {"r²SCAN": 0.027, "PBEsol": 0.027, "LAK": 0.027, "HSE06": 0.028}}, "structure_in_r²SCAN": {"conventional_cell": {"lengths_A": [3.7157, 3.7157, 9.2259], "angles_deg": [90.0, 90.0, 90.0]}, "primitive_vectors_A": [[-1.8578, 1.8578, 4.6129], [1.8578, -1.8578, 4.6129], [1.8578, 1.8578, -4.6129]], "fractional_sites": [["Y", 0.0, 0.0, 0.0], ["Ag", 0.3291, 0.3291, 0.0], ["Ag", 0.6709, 0.6709, 0.0]]}, "run_times": ["r²SCAN relaxation of the crystal, with a search for lower electronic states, in our DFT code (3 atoms): 413 s on 32 vCPUs (Intel Xeon).", "r²SCAN Fermi sheets at 295 K, with their orbits in a magnetic field, in our DFT code (3 atoms): 38 s on 16 vCPUs (AMD EPYC).", "r²SCAN Fermi sheets at 0 K, with their orbits in a magnetic field, in our DFT code, 2 runs (3 atoms): 16 to 88 s each on 16 vCPUs (AMD EPYC, Intel Xeon).", "PBEsol Fermi sheets at 295 K, with their orbits in a magnetic field, in our DFT code (3 atoms): 27 s on 16 vCPUs (AMD EPYC).", "LAK Fermi sheets at 295 K, with their orbits in a magnetic field, in our DFT code (3 atoms): 95 s on 16 vCPUs (Intel Xeon).", "HSE06 Fermi sheets at 295 K, with their orbits in a magnetic field, in our DFT code (3 atoms): 140 s on 16 vCPUs (Intel Xeon).", "r²SCAN with spin–orbit coupling Fermi sheets at 295 K, with their orbits in a magnetic field, in our DFT code (3 atoms): 55 s on 16 vCPUs (AMD EPYC).", "r²SCAN phonons and their Hall coefficient, in our DFT code (3 atoms): 1,230 s on 32 vCPUs (Intel Xeon).", "PBEsol relaxation of the crystal, with a search for lower electronic states, in our DFT code (3 atoms): 213 s on 32 vCPUs (AMD EPYC).", "PBEsol phonons and their Hall coefficient, in our DFT code (3 atoms): 482 s on 32 vCPUs (AMD EPYC).", "RPBE relaxation of the crystal, with a search for lower electronic states, in our DFT code (3 atoms): 175 s on 32 vCPUs (AMD EPYC 9755).", "RPBE phonons and their Hall coefficient, in our DFT code (3 atoms): 976 s on 32 vCPUs (Intel Xeon)."]}